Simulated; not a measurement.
{"formula": "MoMnIr2", "space_group": "P4/mmm", "property": "magnetic ground state among collinear orders", "method": {"name": "r²SCAN", "program": "dft", "known_error": "On metals of V to Ni other than oxides and halides in our tests, it told rightly whether a magnet has a net moment or is an antiferromagnet in 82 of 96, made strong magnets' net moments 14% too large on average, and gave moments to 13 of 22 that have no magnetic order. Its competing phases and elements may have used any of our builds. Put on one zero, their energies agreed within 0.13 meV per atom in nine of ten, but about one magnetic run in fifty ended in another state."}, "notes": ["The moments are spins alone, and a site's is that within a sphere whose radius is about 0.4 of its atom's shortest bond.", "The values with spin–orbit coupling rest on a further run, with no atom moved and the spins started along c. All the others leave it out.", "Moments that are too large can reverse the polarisation's sign, as they do in iron.", "In our tests r²SCAN made most magnetic metals' net moments too large, a few by over half. A weak moment can be several times too large, and even a large one may not be real."], "caution": "Some of these results are doubtful; see the notes after them.", "structure": {"cell": {"a": 3.863, "c": 3.78}, "sites": [["Mo", "1a", 0, 0, 0], ["Mn", "1c", 0.5, 0.5, 0], ["Ir", "2e", 0, 0.5, 0.5]], "relaxed_in": "r²SCAN", "starting_structure": "a calculated one from the Alexandria database"}, "values": {"magnetic_order": "ferrimagnetic", "kind_of_order_is_decided_in_this_method": true, "net_moment_μB_per_formula_unit": 1.42, "magnetisation_T": 0.29, "site_moments_μB": {"Mo": -0.9, "Mn": 2.95, "Ir": -0.21}, "spin_polarisation_at_fermi_level_percent": -13, "with_spin_orbit": {"sizes_of_spin_moments_μB": {"Mo": 0.88, "Mn": 2.96, "Ir": 0.2}, "net_spin_moment_μB_per_formula_unit": 1.47}, "without_it_on_the_same_k_points": {"sizes_of_spin_moments_μB": {"Mo": 0.9, "Mn": 2.96, "Ir": 0.21}, "net_spin_moment_μB_per_formula_unit": 1.43}, "list_of_orders": [{"order": "parallel spins on Mn with Mo opposed", "energy_meV_per_magnetic_atom": 0}, {"order": "spins opposed in half of the Mn–Mn pairs at 3.78 Å and none at 3.86 Å", "energy_meV_per_magnetic_atom": 77}, {"order": "spins opposed in none of the Mn–Mn pairs at 3.78 Å and all at 3.86 Å", "energy_meV_per_magnetic_atom": 131}, {"order": "spins opposed in all of the Mn–Mn pairs at 3.78 Å and none at 3.86 Å", "energy_meV_per_magnetic_atom": 170}]}, "ground_state": {"method": "r²SCAN", "program": "dft", "energy_above_hull_meV_per_atom": 128}, "notes_on_the_results": {"notes": ["By their coarse meshes of k-points, the list's energies can be several meV off.", "The polarisation is averaged over about 0.1 eV, and is negative since it favours the minority spin.", "This is the lowest state found from nine collinear starts. The list's distances and energies, per Mn, are from rougher runs with fewer k-points, on the structure relaxed from parallel spins. With the two compared states relaxed and with the full k-points, the best other state of short period whose large spins aren't parallel (spins opposed in none of the pairs at 3.78 Å and all at 3.86 Å) lies 125 meV per Mn higher. An order that turns over less often, as with two layers up and two down, or unevenly, as with one spin in four, lies closer to parallel spins, at +83 meV per Mn with the full k-points, but isn't counted as the best other state. The list leaves out further states, from +183 up."]}}